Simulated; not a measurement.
{"formula": "Y3AgAu2In3", "space_group": "P-62m", "property": "relaxed structure and formation energy", "method": {"name": "r²SCAN", "program": "our DFT code", "known_error": "On alloys and other crystals with few anions or none in our tests, it missed measured formation enthalpies by 0.05 eV per atom and volumes by 1.5% on average. Its competing phases and elements may have used any of our builds. Put on one zero, their energies agreed within 0.13 meV per atom in nine of ten, but about one magnetic run in fifty ended in another state."}, "notes": ["A learned potential took the relaxation's first steps, and DFT finished it. No distortion of lower symmetry was looked for, except any that an order of spins or orbitals brings, so the crystal may be unstable against one.", "The values with spin–orbit coupling rest on a further run, with no atom moved. All the others leave it out. In our tests on six compounds, our DFT code and VASP differed by 0.01 eV per atom on average in the coupling's effect on the formation energy.", "The hull is built from a list of measured and predicted phases of these elements, in the same method. Most of those were relaxed by a learned potential and then loosely by DFT, which in a few left the potential's cell as it was.", "In our tests the cohesive energies of 22 transition metals missed by 0.4 eV per atom on average, and a compound carries its elements' errors in proportion.", "The states at the Fermi level are averaged over about 0.1 eV.", "The formation energy is relative to hcp Y (ferromagnetic in r²SCAN, unlike the real metal; the moments lower that metal by about 40 meV per Y atom), fcc Ag, fcc Au and tetragonal In.", "Our list of phases has no other structure of this formula, so none was compared."], "structure": {"cell": {"a": 7.769, "c": 3.934}, "sites": [["Y", "3f", 0.4079, 0, 0], ["Ag", "1a", 0, 0, 0], ["Au", "2d", "1/3", "2/3", 0.5], ["In", "3g", 0.7398, 0, 0.5]], "relaxed_in": "r²SCAN", "before_relaxation": {"source": "a calculated one from the Open Quantum Materials Database", "space_group": "P-62m", "cell": {"a": 7.848, "c": 3.925}, "sites": [["Y", "3f", 0.4056, 0, 0], ["Ag", "1a", 0, 0, 0], ["Au", "2d", "1/3", "2/3", 0.5], ["In", "3g", 0.7374, 0, 0.5]]}}, "values": {"formation_energy_eV_per_atom": -0.769, "energy_above_hull_meV_per_atom": 0, "cohesive_energy_eV_per_atom": 4.02, "band_gap_eV": 0.0, "states_at_fermi_level_per_eV_per_atom": 0.33, "unenhanced_sommerfeld_coefficient_mJ_per_K2_per_mol_of_atoms": 0.79, "density_g_per_cm3": 8.99, "volume_Å3_per_atom": 22.85, "magnetic_order": "none", "formation_energy_with_spin_orbit_eV_per_atom": -0.788, "band_gap_with_spin_orbit_eV": 0.0, "states_at_fermi_level_with_spin_orbit_per_eV_per_atom": 0.33, "dimensions_of_bonding": 3, "is_polar": false, "nearest_neighbours_Å": {"Ag–In": 2.82, "Au–In": 2.92, "Y–Au": 3.07}, "neighbours": {"Y": "4 Au at 3.07 Å, 1 Ag at 3.17 Å and 6 In (2 at 3.24 and 4 at 3.40 Å)", "Ag": "6 In at 2.82 Å and 3 Y at 3.17 Å", "Au": "3 In at 2.92 Å and 6 Y at 3.07 Å", "In": "2 Ag at 2.82 Å, 2 Au at 2.92 Å and 6 Y (2 at 3.24 and 4 at 3.40 Å)"}, "shortest_distances_of_other_pairs_Å": {"In–In": 3.5, "Y–Y": 3.93, "Ag–Ag": 3.93, "Au–Au": 3.93}, "lowest_mixture_of_other_formulas": [{"formula": "YAuIn", "space_group": "P-62m", "share_of_atoms": 0.667, "formation_energy_eV_per_atom": -0.868, "structure_is_from": "the Materials Project"}, {"formula": "YAgIn", "space_group": "P-62m", "share_of_atoms": 0.333, "formation_energy_eV_per_atom": -0.513, "structure_is_by_analogy": true}], "energy_above_that_mixture_meV_per_atom": -19}, "notes_on_the_results": {"notes": ["The relaxed crystal is itself among the listed phases, one from OQMD.", "No lower state came from starting with parallel or opposed spins."]}, "run_times": {"relaxation_and_ground_state": ["The learned potential PET-MAD, first guess at the structure, which DFT may not use (9 atoms): 16 s on 4 vCPUs (AMD EPYC).", "Our DFT code, r²SCAN single point, 10 runs (9 atoms): from 11 s (225 k-points, light settings) to 33 s (225 k-points, spin-polarised, light settings) on 4 vCPUs (AMD EPYC), summing to 3.1 min.", "Our DFT code, r²SCAN single point, 4 runs (18 atoms, spin-polarised, light settings): from 16 s (5×5×5 k-mesh) to 31 s (180 k-points) on 16 vCPUs (AMD EPYC), summing to 1.7 min.", "Our DFT code, r²SCAN relaxation (9 atoms, 250 k-points, 5 steps): 28 s on 4 vCPUs (AMD EPYC).", "Our DFT code, r²SCAN relaxation (9 atoms, 637 k-points, 5 steps): 16 s on 16 vCPUs (AMD EPYC).", "Our DFT code, r²SCAN single point with band energies (9 atoms, 250 k-points, bands at 128 k-points): 14 s on 16 vCPUs (AMD EPYC).", "Our DFT code, r²SCAN single point with density of states (9 atoms, 128 k-points, 1,024-point k-mesh for the density of states): 25 s on 4 vCPUs (AMD EPYC).", "Our DFT code, r²SCAN+SOC single point with density of states (9 atoms, 128 k-points, 1,024-point k-mesh for the density of states): 25 s on 16 vCPUs (AMD EPYC).", "Together these used 59 vCPU-minutes."]}}